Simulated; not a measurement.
{"material": "amorphous GeO₂", "defect": "Cd in place of Ge", "method": "These results are calculated by density functional theory, in the hybrid HSE06 unless a key names another functional. The film is modelled by 6 periodic cells, with no surface, which were chosen from 11 for a low energy and a wide gap. First the learned potential PET-MAD-S 1.6 quenched them from the melt at about 60 K/ps, with springs to keep hot anions from pairing. r²SCAN then aged each by keeping whichever of over 100 local disturbances lowered it, and r²SCAN+rVV10 relaxed it to zero stress. Plain r²SCAN then relaxed its atoms once more. Each site is a random Ge atom of a cell. The film only relaxes about the defect, and isn't melted or annealed with it, so an impurity that was there during growth may be bonded otherwise. Our plane-wave PAW DFT code relaxed each charge at fixed volume and spin, first in r²SCAN (500 eV) from distorted starts and from the neighbouring charges' structures, and then in HSE06 (450 eV) from the best of those, at the k-point (¼, ¼, ¼), with Γ too for the band edges. Spin–orbit coupling and zero-point motion are left out. Charged cells have Kumagai and Oba's correction, and vertical levels that of Gake et al., both in our own code, with the film's dielectric constants from perturbation theory in r²SCAN, at Γ in one to three of its cells. A carrier that is trapped away from the defect gets a point charge of its own, even in a neutral cell. Where such a neutral has one pair and no spin, the defect's point charge is shifted by the dipole of the ions' moves. With a distant carrier the correction is rough, and can be off by more than the error stated below.", "known_error": "In our tests, mostly on vacancies, H and main-group guests in oxides and nitrides, a site's thermodynamic level in HSE06 moved by 0.05 eV in VASP at the same structures (root mean square), by 0.2 in a cell four times as large, and by 0.2 with 60% more starts, which moved a mean of six sites by 0.1. Most hardly moved, and a few by 1 eV or more. Those starts moved HSE06's vertical levels by 0.4 eV, and formation energies in both HSE06 and r²SCAN by 0.2, apart from two sites in Si₃N₄. Where we compared them, HSE06's gaps of such cells lay from about 1.5 eV under measured ones (SiO₂ and AlN) to about 1 over (Nb₂O₅), so whether a level near an edge is in a real film's gap isn't settled.", "check_against_measurements": "In HSE06, eleven vertical levels in amorphous oxides were 0.9 eV from measured absorption, photoemission and detrapping energies (root mean square), which misses our bar of 0.6, though an absorption also has the attraction that these leave out. The error in a change was 1.2 eV, against 2.1 for predicting none. HSE06's thermodynamic levels in two silicate glasses failed against redox potentials in melts: under 80% of pairs were in order, and changes were worse than predicting none. A melt compensates each charge and these cells don't, and the errors follow the defect's charge, by about 1 eV for each unit.", "definitions": "A level is the Fermi level at which two relaxed charges are equal in energy, whatever barrier lies between them. A vertical level keeps the atoms of its first charge, and has no attraction between electron and hole. Each method's edges are its own highest filled and lowest empty levels of the same cell with nothing added. They can be tail states, and they and the film's own traps can lie on the miscoordinated atoms that a fast quench leaves. U is the level at which a charge gains an electron less that at which it loses one. It is given only at sites where every carrier is on or beside the defect, and the spin on the Cd changes in both steps with no bond between anions made or broken, so its mean needn't be the difference of the mean levels. A carrier counts as spread if under about half of it lies in a sphere of 15 atoms' volume. So small a cell can't hold a shallow, hydrogen-like state. A state with no unpaired electron is spin-restricted. Some vertical levels' final states were also tried with two unpaired electrons, of parallel or opposed spins, and the lowest that is on or beside the defect counts. Each method has its own state of each charge, which is the lowest that it found before any correction, except that one with a spread carrier has to be 0.7 eV lower to count, and one with a carrier trapped elsewhere 0.5 eV. Charges that weren't tried can be lower, as the film itself can trap further carriers. A bond is any contact within 0.45 Å of the covalent radii's sum that no third atom bridges at over 80°. But two cations, or two anions, that have two N or O neighbours in common count as bonded only if they share a filled orbital near the gap. Formation energies have the Fermi level at the method's own valence edge, and exchange atoms with hcp Cd and Ge. They leave out what the glass itself gained, where undoing the defect shows a gain. If the Cd held all the change, its formal valence would be the charge plus 4. An atom's spin or share is that in its Voronoi cell. Where a state lists contacts between the film's cations, two that have an N or O neighbour in common appear only if they share a filled orbital near the gap. A real bond can be missing from that list.", "charges_tried": ["0", "−1", "−2"], "site": "2 of 6", "place_angstrom": [3.83, 7.45, 4.79], "bonds_of_the_Ge_that_was_there_in_r2scan": "O at 1.75, O at 1.76, O at 1.76, O at 1.76 Å", "the_host_cells_atoms_by_number_of_bonds_in_r2scan": {"Ge": {"4": 36}, "O": {"2": 72}}, "structure_before_relaxing_made_from_the_r2scan_host": {"lattice_angstrom": [[11.994, -0.055, -0.457], [-0.064, 13.009, -0.021], [-0.457, 0.013, 11.754]], "positions_angstrom": {"Ge1": [7.3, 2.34, 7.74], "Ge2": [1.09, 11.44, 0.11], "Ge3": [5.47, 3.15, 1.85], "Ge4": [3.83, 7.28, 7.82], "Ge5": [9.53, 8.63, 2.75], "Ge6": [8.11, 8.25, 7.25], "Ge7": [6.72, 4.62, 4.1], "Ge8": [0.98, 6.2, 7.11], "Ge9": [3.81, 0.71, 3.23], "Ge10": [1.48, 1.6, 10.77], "Ge11": [1.47, 12.85, 5.11], "Ge12": [7.43, 9.04, 10.18], "Ge13": [3.12, 9.73, 11.31], "Ge14": [3.67, 4.79, 3.41], "Ge15": [11.74, 3.31, 0.39], "Ge16": [9.01, 2.86, 5.45], "Ge17": [10.55, 12.72, -0.31], "Ge18": [7.4, 6.18, 11.47], "Ge19": [8.37, 11.04, 0.94], "Ge20": [4.8, 7.33, 10.65], "Ge21": [1.98, 1.33, 7.74], "Ge22": [4.63, 1.23, 11.28], "Ge23": [10.37, 5.74, 1.64], "Ge24": [10.98, 8.35, 5.73], "Ge25": [3.99, 10.48, 8.29], "Ge26": [5.05, 0.28, 8.36], "Ge27": [9.55, 2.2, 9.81], "Ge28": [11.16, 3.31, 3.51], "Ge29": [7.72, 5.34, 8.5], "Ge30": [1.89, 3.65, 5.6], "Ge31": [5.19, 11.58, 1.57], "Ge32": [1.78, 9.92, 6.02], "Ge33": [0.87, 13.34, 2.28], "Ge34": [10.55, 4.41, 7.74], "Ge35": [6.94, 7.78, 4.35], "O36": [7.86, 2.24, 9.4], "O37": [2.5, 1.13, 2.12], "O38": [5.7, 6.48, 11.89], "O39": [-1.41, 2.97, 9.07], "O40": [10.24, 8.97, 4.3], "O41": [6.8, 4.12, 2.42], "O42": [7.4, 3.29, 4.96], "O43": [4.49, 12.12, 3.08], "O44": [7.03, 4.07, 7.52], "O45": [4.67, 12.85, 0.51], "O46": [6.0, 2.44, 0.37], "O47": [1.86, 9.96, -0.32], "O48": [9.89, 4.22, 6.12], "O49": [8.22, 7.65, 10.91], "O50": [9.85, 2.27, 4.05], "O51": [0.22, 9.52, 6.7], "O52": [3.33, 0.41, 8.34], "O53": [7.82, 8.27, 2.91], "O54": [1.02, 1.81, 9.09], "O55": [7.39, 8.74, 5.74], "O56": [11.37, 11.22, -0.68], "O57": [2.59, 8.61, 5.21], "O58": [0.21, 3.27, 5.37], "O59": [2.58, 3.56, 4.01], "O60": [3.15, 2.06, 10.89], "O61": [9.46, 5.46, 8.6], "O62": [4.46, 10.11, 1.01], "O63": [5.26, 8.08, 3.99], "O64": [5.27, 11.62, 7.91], "O65": [11.98, 2.78, 2.06], "O66": [4.09, 4.27, 1.8], "O67": [0.99, 0.32, 6.7], "O68": [3.06, 6.42, 3.59], "O69": [5.6, 0.65, 9.97], "O70": [11.61, 5.08, 0.57], "O71": [0.65, 2.89, 11.63], "O72": [2.58, 10.77, 7.31], "O73": [4.51, 8.89, 7.85], "O74": [4.41, 6.71, 6.28], "O75": [2.59, 2.71, 6.87], "O76": [0.31, 13.44, 3.92], "O77": [5.04, 4.74, 4.51], "O78": [6.9, 11.31, 1.81], "O79": [9.74, 2.93, 11.39], "O80": [2.06, 7.32, 7.94], "O81": [3.62, 10.73, 9.97], "O82": [7.93, 9.41, 8.55], "O83": [9.83, 8.08, 7.01], "O84": [5.72, 8.79, 10.31], "O85": [9.55, 10.11, 1.82], "O86": [4.5, 6.4, 9.18], "O87": [2.08, 5.3, 6.12], "O88": [3.26, 7.99, 11.12], "O89": [7.21, 6.86, 7.81], "O90": [7.19, 5.08, 10.13], "O91": [11.65, 13.74, 0.64], "O92": [10.46, 4.89, 3.18], "O93": [1.53, 11.14, 4.8], "O94": [1.25, 11.67, 1.85], "O95": [-2.0, 0.58, 10.39], "O96": [11.81, 6.82, 5.54], "O97": [8.61, 1.74, 6.73], "O98": [5.07, 1.9, 3.04], "O99": [8.75, 5.49, 1.02], "O100": [12.15, 5.08, 7.77], "O101": [1.73, 12.87, -0.7], "O102": [9.11, 12.6, 0.67], "O103": [3.1, 0.61, 4.83], "O104": [7.48, 6.12, 4.56], "O105": [7.74, 10.5, 11.05], "O106": [5.89, 1.41, 7.34], "O107": [10.54, 7.45, 1.95], "Cd108": [3.83, 7.45, 4.79]}}, "gap_in_hse06_ev": 5.3, "gap_in_r2scan_ev": 4.03, "levels": [{"charges": "0/−1", "above_valence_edge_in_hse06_ev": 2.59, "below_conduction_edge_in_hse06_ev": 2.71, "above_valence_edge_in_r2scan_ev": 1.64, "notes_on_hse06": ["Here the spin changes on the atoms beside the Cd, and hardly on the Cd itself."]}, {"charges": "−1/−2", "above_valence_edge_in_hse06_ev": 3.25, "below_conduction_edge_in_hse06_ev": 2.05, "above_valence_edge_in_r2scan_ev": 2.27, "notes_on_hse06": ["Here the spin changes on the atoms beside the Cd, and hardly on the Cd itself."]}], "vertical_levels": [{"from_charge": "−1", "to_charge": "0", "above_valence_edge_in_hse06_ev": 0.94, "below_conduction_edge_in_hse06_ev": 4.36}, {"from_charge": "−1", "to_charge": "−2", "above_valence_edge_in_hse06_ev": 4.86, "below_conduction_edge_in_hse06_ev": 0.44}, {"from_charge": "−2", "to_charge": "−1", "above_valence_edge_in_hse06_ev": 2.08, "below_conduction_edge_in_hse06_ev": 3.22}], "states_in_hse06": [{"charge": "0", "unpaired_electrons": 0, "carriers": "on or beside the defect", "lowest_of_the_charges_tried_at_fermi_levels": "below 2.59 eV", "formation_energy_in_r2scan_ev": 5.09, "bonds_of_the_added_Cd": "O at 2.00, O at 2.01, O at 2.50 Å", "new_bonds_between_anions": ["O63–O74 at 1.45 Å"], "other_minima": [{"uncorrected_energy_over_this_in_hse06_ev": 0.55, "unpaired_electrons": 0, "carriers": "some trapped elsewhere in the film"}, {"uncorrected_energy_over_this_in_hse06_ev": 0.56, "unpaired_electrons": 2}], "unpaired_electrons_tried_in_either_method": [0, 2], "starts": {"HSE06": 3, "r²SCAN": 18}, "largest_force_ev_per_angstrom": 0.012, "relaxed_positions_of_atoms_that_moved_over_0.15_angstrom": {"Ge3": [5.62, 2.91, 1.85], "Ge4": [3.89, 7.46, 7.53], "Ge5": [9.27, 8.6, 2.97], "Ge6": [8.23, 8.24, 7.48], "Ge8": [1.04, 6.2, 6.97], "Ge14": [3.62, 4.7, 3.0], "Ge20": [4.8, 7.34, 10.43], "Ge21": [1.98, 1.57, 7.7], "Ge23": [10.23, 5.77, 1.7], "Ge24": [10.93, 8.42, 5.86], "Ge29": [7.86, 5.29, 8.56], "Ge30": [1.93, 3.73, 5.38], "Ge32": [1.63, 10.04, 6.29], "Ge34": [10.62, 4.31, 7.63], "Ge35": [6.88, 7.62, 4.73], "O38": [5.62, 6.42, 11.67], "O40": [10.04, 8.94, 4.48], "O41": [6.89, 3.95, 2.45], "O45": [4.57, 12.73, 0.45], "O46": [6.18, 2.12, 0.43], "O47": [1.94, 10.07, -0.47], "O51": [0.0, 9.74, 6.83], "O52": [3.3, 0.61, 8.27], "O53": [7.54, 8.25, 3.22], "O54": [1.13, 2.08, 9.11], "O55": [7.48, 8.67, 5.97], "O57": [2.54, 8.68, 5.76], "O59": [2.65, 3.48, 3.84], "O61": [9.61, 5.38, 8.55], "O63": [5.07, 7.72, 5.0], "O64": [5.14, 11.74, 7.73], "O66": [4.22, 3.92, 1.56], "O67": [0.96, 0.56, 6.7], "O68": [2.83, 6.16, 2.65], "O70": [11.46, 5.17, 0.6], "O72": [2.36, 10.82, 7.66], "O73": [4.54, 9.05, 7.77], "O74": [4.8, 6.8, 6.1], "O75": [2.57, 2.94, 6.78], "O77": [4.93, 4.87, 4.18], "O80": [2.19, 7.12, 7.9], "O81": [3.84, 10.79, 10.02], "O82": [8.09, 9.45, 8.72], "O83": [9.92, 7.97, 7.19], "O85": [9.33, 10.06, 2.04], "O86": [4.59, 6.54, 8.89], "O87": [2.04, 5.45, 5.73], "O88": [3.28, 8.03, 10.94], "O89": [7.33, 6.86, 8.05], "O90": [7.4, 4.98, 10.2], "O93": [1.53, 11.21, 5.01], "O96": [11.9, 7.0, 5.51], "O98": [5.17, 1.75, 3.1], "O99": [8.6, 5.53, 1.11], "O100": [12.23, 4.97, 7.52], "O101": [1.66, 13.0, -0.77], "O104": [7.44, 5.97, 4.69], "O107": [10.3, 7.46, 2.13], "Cd108": [2.73, 7.5, 4.14]}}, {"charge": "−1", "unpaired_electrons": 1, "carriers": "on or beside the defect", "lowest_of_the_charges_tried_at_fermi_levels": "above 2.59 eV and below 3.25 eV", "formation_energy_in_r2scan_ev": 6.72, "correction_included_in_hse06_ev": 0.21, "bonds_of_the_added_Cd": "O at 2.09, O at 2.11, O at 2.14 Å", "atoms_with_most_spin": [{"atom": "O74", "spin": 0.92, "from_the_added_atom_angstrom": 2.7, "bonds": "Ge at 1.78 Å"}], "other_minima": [{"uncorrected_energy_over_this_in_hse06_ev": 0.41, "unpaired_electrons": 1}], "unpaired_electrons_tried_in_either_method": [1], "starts": {"HSE06": 3, "r²SCAN": 10}, "largest_force_ev_per_angstrom": 0.012, "relaxed_positions_of_atoms_that_moved_over_0.15_angstrom": {"Ge4": [3.7, 7.23, 8.0], "Ge5": [9.64, 8.78, 2.73], "Ge6": [7.93, 8.24, 7.18], "Ge7": [6.57, 4.81, 3.94], "Ge14": [3.46, 4.79, 3.12], "Ge16": [8.83, 3.06, 5.32], "Ge20": [4.81, 7.31, 10.82], "Ge21": [1.96, 1.47, 7.76], "Ge23": [10.49, 5.92, 1.58], "Ge24": [10.87, 8.47, 5.83], "Ge25": [3.9, 10.43, 8.42], "Ge28": [11.14, 3.51, 3.48], "Ge32": [1.57, 9.94, 6.37], "Ge35": [6.86, 7.94, 4.15], "O36": [7.96, 2.06, 9.31], "O39": [-1.45, 2.96, 8.87], "O42": [7.21, 3.53, 4.92], "O46": [6.08, 2.27, 0.42], "O48": [9.76, 4.35, 6.04], "O50": [9.74, 2.55, 3.92], "O51": [-0.09, 9.75, 6.94], "O53": [7.96, 8.4, 2.84], "O57": [2.25, 8.46, 5.87], "O58": [0.19, 3.43, 5.32], "O62": [4.41, 10.1, 1.18], "O63": [5.3, 8.31, 3.67], "O64": [5.11, 11.57, 7.89], "O65": [11.88, 2.9, 2.03], "O66": [4.02, 4.01, 1.64], "O68": [2.57, 6.21, 2.99], "O72": [2.34, 10.74, 7.73], "O73": [4.41, 8.83, 7.97], "O74": [4.29, 6.43, 6.53], "O75": [2.49, 2.89, 6.91], "O77": [4.87, 5.07, 4.17], "O79": [9.84, 3.01, 11.26], "O80": [1.97, 7.12, 8.26], "O81": [3.76, 10.68, 10.14], "O82": [7.74, 9.38, 8.51], "O83": [9.64, 8.07, 6.99], "O84": [5.71, 8.76, 10.46], "O85": [9.65, 10.28, 1.85], "O86": [4.46, 6.41, 9.36], "O87": [2.07, 5.47, 6.02], "O88": [3.28, 7.97, 11.33], "O92": [10.62, 5.15, 3.15], "O93": [1.59, 11.13, 5.09], "O95": [-1.78, 0.63, 10.41], "O96": [11.74, 6.97, 5.64], "O97": [8.53, 1.83, 6.52], "O100": [12.12, 5.05, 7.61], "O102": [9.09, 12.65, 0.53], "O104": [7.4, 6.26, 4.37], "O107": [10.62, 7.63, 1.83], "Cd108": [3.43, 7.64, 4.33]}}, {"charge": "−2", "unpaired_electrons": 0, "lowest_of_the_charges_tried_at_fermi_levels": "above 3.25 eV", "formation_energy_in_r2scan_ev": 8.99, "correction_included_in_hse06_ev": 1.0, "bonds_of_the_added_Cd": "O at 2.15, O at 2.18, O at 2.19, O at 2.21 Å", "unpaired_electrons_tried_in_either_method": [0], "starts": {"HSE06": 2, "r²SCAN": 8}, "largest_force_ev_per_angstrom": 0.022, "relaxed_positions_of_atoms_that_moved_over_0.15_angstrom": {"Ge5": [9.6, 8.76, 2.81], "Ge6": [7.84, 8.32, 7.23], "Ge7": [6.53, 4.77, 3.97], "Ge14": [3.43, 4.78, 3.08], "Ge16": [8.81, 3.02, 5.31], "Ge21": [1.94, 1.55, 7.73], "Ge23": [10.46, 5.91, 1.62], "Ge24": [10.81, 8.57, 5.95], "Ge25": [3.87, 10.42, 8.42], "Ge28": [11.08, 3.45, 3.46], "Ge30": [1.79, 3.8, 5.48], "Ge32": [1.52, 9.95, 6.36], "Ge34": [10.56, 4.44, 7.58], "Ge35": [6.79, 7.91, 4.18], "O36": [7.94, 2.02, 9.31], "O39": [-1.49, 2.95, 8.86], "O42": [7.19, 3.49, 4.95], "O46": [6.07, 2.27, 0.42], "O48": [9.8, 4.29, 6.01], "O50": [9.66, 2.51, 3.88], "O51": [-0.14, 9.88, 6.97], "O52": [3.3, 0.64, 8.28], "O55": [7.22, 8.76, 5.68], "O57": [2.0, 8.43, 5.82], "O62": [4.37, 10.09, 1.16], "O63": [5.24, 8.25, 3.66], "O64": [5.07, 11.61, 7.88], "O65": [11.82, 2.87, 2.0], "O66": [4.01, 3.98, 1.61], "O67": [0.96, 0.51, 6.73], "O68": [2.63, 6.24, 2.95], "O72": [2.34, 10.75, 7.69], "O73": [4.41, 8.84, 8.05], "O74": [4.41, 6.56, 6.4], "O75": [2.45, 2.97, 6.86], "O77": [4.83, 4.92, 4.17], "O79": [9.81, 3.02, 11.24], "O80": [2.08, 7.04, 8.22], "O81": [3.72, 10.71, 10.13], "O82": [7.52, 9.45, 8.54], "O83": [9.57, 8.37, 7.13], "O84": [5.65, 8.79, 10.61], "O85": [9.61, 10.27, 1.91], "O87": [1.8, 5.51, 5.78], "O88": [3.24, 7.94, 11.3], "O90": [7.35, 5.02, 10.15], "O92": [10.59, 5.11, 3.16], "O93": [1.58, 11.15, 5.08], "O95": [-1.81, 0.62, 10.41], "O96": [11.54, 7.0, 5.94], "O97": [8.52, 1.79, 6.52], "O100": [12.2, 4.96, 7.55], "O104": [7.36, 6.23, 4.39], "O107": [10.6, 7.62, 1.89], "Cd108": [3.49, 7.43, 4.58]}}]}